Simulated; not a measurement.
{"formula": "AgPdZr2F11", "space_group": "C2/m", "property": "refractive index and optical absorption", "method": {"name": "r²SCAN by independent particles, moved to HSE06's gap, without excitons, local fields, phonons or spin–orbit coupling", "program": "dft", "known_error": "We have no test on magnets, and in our tests on 54 other crystals with direct gaps over 1.2 eV, it missed the refractive index measured below the gap by 3% on average."}, "notes": ["The onsets share the error of HSE06's gap. In our one test on a magnet of a 4d or 5d metal HSE06's gap was about 2 eV wider than the measured one, and in 44 magnetic insulators of 3d metals it missed by 0.7 eV on average.", "The remaining notes are on the crystal's structure and ground state.", "r²SCAN can choose the wrong magnetic order, or give one to a crystal that really has none."], "caution": "Some of these results are doubtful; see the notes after them.", "values": {"refractive_index_at_long_wavelengths": 1.56, "electronic_permittivity": 2.42, "refractive_index_at_589_nm": 1.58, "refractive_index_at_589_nm_by_polarisation": {"along c": 1.54, "along b": 1.58, "perpendicular to the bc plane": 1.62}, "birefringence_at_long_wavelengths": 0.06, "birefringence_at_589_nm": 0.08, "abbe_number": 28, "onset_of_direct_absorption_at_1_per_μm_eV": 3.17, "onset_above_band_gap_eV": 0.01, "onset_of_direct_absorption_at_10_per_μm_eV": 4.5, "direct_absorption_at_589_nm_per_μm": 0, "efficiency_of_an_ideal_solar_cell_0.5_μm_thick_by_direct_absorption_percent": 1.6}, "structure": {"cell": {"a": 9.469, "b": 6.992, "c": 7.842, "beta": 116.38}, "sites": [["Ag", "2a", 0, 0, 0], ["Pd", "2c", 0, 0, 0.5], ["Zr", "4i", 0.4933, 0, 0.7638], ["F", "2d", 0, 0.5, 0.5], ["F", "4g", 0, 0.3362, 0], ["F", "4i", 0.2556, 0, 0.6534], ["F", "4i", 0.2764, 0, 0.1071], ["F", "8j", 0.0168, 0.2151, 0.3079]], "relaxed_in": "r²SCAN", "starting_structure": "a measured one from the Crystallography Open Database"}, "ground_state": {"method": "r²SCAN", "program": "dft", "energy_above_hull_meV_per_atom": 21, "magnetic_order": "antiferromagnetic"}, "notes_on_the_results": {"notes": ["Every transition is moved up by 1.78 eV, which makes the least direct gap 3.17 eV, as in HSE06. That is also its band gap, to within 0.02 eV.", "The transition across r²SCAN's least direct gap is weak: its Kane energy 2|p|²/m is 0.03 eV, as a mean over polarisations. No transition at that point up to 3.0 eV higher has a mean Kane energy of 1 eV.", "Some polarisation reaches 1 per μm at 3.17 eV, and each has done so by 3.96 eV. But they don't all reach it at once until 6.56 eV.", "Up to 10 eV, the mean ε₂, smoothed, has 5 peaks, of which the lowest in energy and the most prominent are 0.49 at 3.3 eV, 0.32 at 4.5 eV, 1.5 at 7.6 eV and 1.3 at 8.3 eV.", "Sunlight (AM1.5G) offers 1.2 mA/cm² above the band gap of 3.16 eV, of which a film 500 nm thick on a mirror, with no reflection at its front, absorbs 0.6. With only the radiative loss of a perfect absorber with that gap, a film's efficiency would be 1.6%. That is as uncertain as the absorption near the edge.", "The shift exceeds the gap that it corrects, so the strength of the absorption near the edge is uncertain. Where that absorption is strong, the index is uncertain too, even at long wavelengths. In a magnet one shift for all transitions is crude, and those within an ion's own shell, which colour many such crystals, are missing.", "The remaining notes are on the crystal's structure and ground state.", "Without a U, the gap in r²SCAN of a compound with moments on an open d shell can be several times too narrow."]}, "run_times": {"this_property": ["HSE06 single point with band energies (30 atoms, 18 k-points, bands at 9 k-points, spin-polarised): 12 min on 16 vCPUs (AMD EPYC).", "r²SCAN single point with independent-particle optics, 2 runs (30 atoms, 96 k-points, spin-polarised): 68 s (1 k-point for the optics, 70 empty bands) and 35 min (126 empty bands) on 16 vCPUs (AMD EPYC).", "Together these used 13 vCPU-hours."]}}